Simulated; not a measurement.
{"formula": "K3Al2H9", "space_group": "P6_3/mmc", "property": "effective masses", "method": {"name": "r²SCAN without spin–orbit coupling or phonons, as the bare bands' conductivity masses, averaged over each edge's carriers at 300 K", "program": "The DFT code and BoltzTraP2 26.3.1", "known_error": "In our tests against HSE06 with spin–orbit coupling, r²SCAN's mean masses were 8% off for the electrons of 12 semiconductors and 13% off for the holes of nine, which were mostly too light."}, "notes": ["A carrier's mass is the harmonic mean over directions.", "The distance to the next band is the least at one k-point, among the states within 0.1 eV of the edge.", "Coordinates of k are in the reciprocal axes of the conventional cell.", "The remaining notes are on the crystal's structure and ground state.", "The gap in r²SCAN is typically 20 to 30% too narrow, by our tests."], "structure": {"cell": {"a": 5.676, "c": 14.085}, "sites": [["K", "2b", 0, 0, 0.25], ["K", "4f", "1/3", "2/3", 0.0782], ["Al", "4f", "1/3", "2/3", 0.6586], ["H", "6h", 0.5316, 0.0632, 0.25], ["H", "12k", 0.1844, 0.3688, 0.601]], "relaxed_in": "r²SCAN", "starting_structure": "a calculated one from the Alexandria database"}, "values": {"electron_mass_mₑ": 0.58, "electron_masses_by_direction_mₑ": {"in the ab plane": 0.45, "along c": 1.4}, "electron_density_of_states_mass_mₑ": 0.95, "effective_density_of_conduction_states_at_300_K_per_cm3": 2.3e+19, "conduction_bottom_at": "near k = (0, 0, 0.28)", "distance_to_the_next_conduction_band_eV": 0.0, "hole_mass_mₑ": 1.4, "hole_masses_by_direction_mₑ": {"in the ab plane": 1.4, "along c": 1.4}, "hole_density_of_states_mass_mₑ": 3.0, "effective_density_of_valence_states_at_300_K_per_cm3": 1.3e+20, "valence_top_at": "M", "distance_to_the_next_valence_band_eV": 0.07}, "ground_state": {"method": "r²SCAN", "program": "dft", "energy_above_hull_meV_per_atom": 0, "magnetic_order": "none"}, "run_times": {"this_property": ["r²SCAN single point with band energies, 6 runs (28 atoms, 32 k-points): from 13 s (bands at 20 k-points) to 37 s (bands at 320 k-points) on 16 vCPUs (Intel Xeon), summing to 2.1 min.", "r²SCAN single point with band energies (28 atoms, 32 k-points, bands at 1 k-point): 16 s on 4 vCPUs (Intel Xeon).", "BoltzTraP2, band interpolation and Boltzmann transport (28 atoms, 7 bands, 415 irreducible k-points): 12 s on 4 vCPUs (AMD EPYC).", "Together these used 35 vCPU-minutes."]}}